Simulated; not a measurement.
{"formula": "Sc3AgC", "space_group": "R-3c", "property": "magnetic ground state among collinear orders", "method": {"name": "r²SCAN", "program": "dft", "known_error": "On metals with no moment on V to Ni or in an f shell in our tests, it told rightly whether a magnet has a net moment or is an antiferromagnet in 4 of 7, gave moments to 7 of 18 that have no magnetic order, and made weak magnets' moments several times too large. Its competing phases and elements may have used any of our builds. Put on one zero, their energies agreed within 0.13 meV per atom in nine of ten, but about one magnetic run in fifty ended in another state."}, "notes": ["The moments are spins alone, and a site's is that within a sphere whose radius is about 0.4 of its atom's shortest bond.", "The polarisation is averaged over about 0.1 eV."], "caution": "Some of these results are doubtful; see the notes after them.", "values": {"magnetic_order": "ferromagnetic", "kind_of_order_is_decided_in_this_method": false, "net_moment_μB_per_formula_unit": 0.6, "magnetisation_T": 0.077, "site_moments_μB": {"Sc": 0.07}, "spin_polarisation_at_fermi_level_percent": 0, "list_of_orders": [{"order": "parallel spins", "energy_meV_per_magnetic_atom": 0}, {"order": "no moments", "energy_meV_per_magnetic_atom": 1.8}]}, "structure": {"cell": {"a": 6.354, "c": 15.646}, "sites": [["Sc", "18e", 0.4457, 0, 0.25], ["Ag", "6a", 0, 0, 0.25], ["C", "6b", 0, 0, 0]], "relaxed_in": "r²SCAN", "starting_structure": "a calculated one from the Alexandria database"}, "ground_state": {"method": "r²SCAN", "program": "dft", "energy_above_hull_meV_per_atom": 0}, "notes_on_the_results": {"notes": ["By their coarse meshes of k-points, the list's energies can be several meV off.", "The magnetic order is undecided, since the lowest states are too close to rank with confidence. One of them has no moments, and the values are for another. DFT often gives a metal weak moments that the real one lacks, so this one's may not be real.", "No state is clearly lower than this one, of those found from seven collinear starts. The list's distances and energies, per Sc, are from rougher runs with fewer k-points, on the structure relaxed from parallel spins. With the full k-points, and relaxed only where that promised a gain, the best other state lies 1.6 meV per Sc higher. One rougher run, whose opposed spins are slight within the atomic spheres, ended 0.8 meV per Sc above parallel spins, and isn't counted among the other states."]}}